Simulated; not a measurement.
{"material": "amorphous Si₆₁Ga₃₉ oxide", "nominal_atomic_percent": {"Ga": 13.9, "O": 64.35, "Si": 21.75}, "how_its_cells_were_made": "The learned potential PET-MAD-S 1.6 cooled 6 melts of about 101 atoms (starting temperature 4000 to 4500 K) at 88 to 98 K/ps, with its pressure corrected to DFT's, to 45% of their starting temperature, and then to 300 K in a few ps. VASP, in r²SCAN+rVV10 without spin, then relaxed each glass's atoms and volume at 0 K. Springs kept the hot anions from pairing. So fast a quench leaves more disorder than a real glass has, and the composition may really crystallise or unmix.", "cell": "Number 3 of 6. One cell's values scatter about the glass's.", "atoms_in_the_cell": {"Ga": 14, "O": 65, "Si": 22}, "structure": {"method": "A learned potential's quench, last relaxed in r²SCAN+rVV10 by our DFT code.", "cubic_cell_side_angstrom": 11.348, "positions_angstrom": {"Ga": [[8.07, 7.94, 5.79], [8.22, 1.44, 11.23], [4.14, 7.36, 0.93], [0.48, 7.91, 8.25], [9.29, 5.97, 3.89], [4.43, 1.16, 11.32], [8.32, 3.97, 1.89], [11.07, 5.54, 1.02], [10.01, 1.9, 5.56], [3.58, 9.78, 10.25], [5.9, 3.61, 8.41], [4.69, 0.7, 8.42], [4.03, 9.79, 2.13], [7.51, 1.93, 6.89]], "O": [[7.14, 9.29, 5.08], [8.9, 1.58, 9.58], [4.32, 3.7, 7.57], [7.32, 6.41, 6.42], [7.31, 0.03, 3.48], [0.79, 6.6, 2.0], [5.05, 2.11, 5.66], [6.04, 2.37, 3.37], [6.54, 4.41, 1.47], [1.93, 10.55, 10.12], [3.34, 0.88, 4.18], [4.86, 11.12, 10.04], [1.12, 1.69, 10.19], [9.82, 7.52, 4.79], [8.22, 3.29, 0.07], [5.06, 9.99, 3.55], [5.44, 7.01, 2.07], [7.2, 8.98, 2.43], [3.84, 0.24, 6.91], [9.18, 1.09, 7.11], [2.29, 2.19, 6.11], [6.34, 4.4, 5.02], [8.51, 2.28, 2.55], [10.1, 6.37, 11.1], [6.08, 1.96, 0.18], [3.47, 6.45, 10.93], [4.42, 9.18, 0.45], [0.54, 7.95, 6.5], [8.08, 1.96, 5.11], [1.36, 10.97, 3.12], [10.23, 10.49, 2.48], [8.62, 10.46, 8.84], [9.68, 8.87, 0.55], [0.91, 8.26, 3.96], [2.87, 8.26, 2.17], [7.42, 3.82, 7.26], [1.37, 4.05, 4.35], [5.99, 4.22, 10.08], [1.94, 4.67, 6.76], [3.76, 1.87, 9.58], [8.36, 7.97, 9.79], [10.86, 10.01, 5.0], [2.71, 4.54, 2.11], [11.01, 11.16, 0.04], [8.46, 11.25, 0.68], [11.08, 0.17, 8.75], [3.66, 8.46, 9.09], [7.64, 6.6, 3.45], [7.8, 7.02, 0.82], [1.73, 2.11, 2.34], [9.04, 8.48, 7.2], [3.66, 6.02, 8.31], [2.66, 6.34, 3.93], [0.56, 3.94, 0.69], [10.81, 1.11, 4.2], [6.25, 1.69, 8.19], [11.14, 3.08, 6.29], [2.97, 2.83, 0.23], [9.74, 5.04, 2.34], [3.96, 3.97, 4.24], [2.2, 3.96, 9.2], [1.46, 6.94, 9.33], [3.5, 0.26, 1.59], [10.69, 8.88, 9.17], [8.96, 4.7, 5.17]], "Si": [[0.63, 0.12, 10.12], [2.68, 4.76, 3.71], [3.07, 7.0, 9.45], [9.13, 8.91, 8.72], [6.67, 9.88, 3.67], [3.04, 4.6, 7.94], [7.56, 4.91, 5.96], [1.77, 7.35, 2.99], [2.39, 2.63, 10.03], [11.18, 8.42, 5.15], [1.89, 3.39, 1.36], [1.29, 3.47, 5.88], [9.5, 0.46, 8.62], [11.15, 10.97, 3.71], [3.6, 1.32, 5.73], [7.0, 7.37, 2.18], [6.56, 3.59, 0.08], [5.35, 3.26, 4.54], [7.47, 1.61, 3.57], [9.83, 10.43, 0.92], [9.02, 7.55, 11.23], [2.46, 0.77, 2.84]]}}, "density": {"method": "The volume that VASP's r²SCAN+rVV10 gave after the learned potential's quench.", "known_error": "It was 4% from the measured density (root mean square) in 45 oxide glasses and dense films.", "g_per_cm3": 2.99}, "thermal_conductivity": {"method": "Calculated by the harmonic theory of Allen and Feldman, in r²SCAN+rVV10 without spin, by our plane-wave PAW DFT code. That relaxed the cell's atoms again at its volume, to 0.003 eV/Å, and found its force constants by perturbation theory, at 500 eV and Γ. They were interpolated to 4×4×4 wavevectors, with the long-ranged forces of the Born charges. A mode's diffusivity sums its couplings to the others by the heat flux, and we gave that sum's delta function a Gaussian's standard deviation of 1.4 meV, which is four spacings of the lower half of the modes. The modes have Bose–Einstein statistics, and the structure is frozen at every temperature. Anharmonicity, the long free paths of sound waves, any electrons' heat and a film's interfaces are left out.", "known_error": "It usually reads low, and it failed its check on films. For about 55 bulk oxide glasses at room temperature, it gave a median 0.8 of the measured value, and 0.65 to 1.1 for eight in ten. About a quarter of those were measured as diffusivities, which we multiplied by our own heat capacities. For 19 oxide and nitride films the median was 0.8 too, but that range was 0.5 to 1.6, and it predicted the changes between one laboratory's films no better than assuming none. In–Zn and In–Ga–Zn oxides read 0.45 to 0.75, and no oxide of Hf or Zr could be checked. Other temperatures are nearly unchecked, and the cold values can be much lower still, as Si₃N₄'s was at 100 K.", "at_300_k_w_per_m_k": 0.663, "along_x_y_and_z_at_300_k_w_per_m_k": [0.567, 0.689, 0.732], "by_temperature_w_per_m_k": {"100 K": 0.391, "150 K": 0.501, "200 K": 0.573, "250 K": 0.624, "300 K": 0.663, "400 K": 0.718, "500 K": 0.753, "600 K": 0.776}}, "dielectric_response": {"method": "Perturbation theory in r²SCAN+rVV10 by our DFT code, on a shifted 2×2×2 mesh, with the ions' part from the harmonic modes at Γ. One soft mode can dominate that part in a cell.", "known_error": "These weren't themselves checked against measurements. In 356 oxide cells both constants were a median 2% above those of a method in VASP, whose static constant erred by about 25% against measured oxides. That one was 1.6 to 1.8 times too high for five of nine films with much La or Zr, and only 0.4 to 0.6 of the four highest measured constants, those of Nb₂O₅, SrTa₂O₆, LaLuO₃ and a bismuth borate.", "electronic_dielectric_constant": 2.46, "static_dielectric_constant": 5.73, "mean_born_charges_e": {"Ga": 2.7, "O": -1.67, "Si": 3.22}}, "run_times": ["r²SCAN+rVV10 relaxation, perturbation theory with a field and Allen–Feldman sums in our DFT code (101 atoms): 556 s on 16 vCPUs (AMD EPYC)."]}